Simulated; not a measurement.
{"formula": "WSeS", "space_group": "P-6m2", "property": "point defect", "of": {"defect": "Nb on W's site", "site": ["W", "1a", 0, 0, 0]}, "method": {"name": "HSE06 supercell at one k-point, with the atoms held where r²SCAN+rVV10 left them after a search in PBEsol, and corrected for its size", "program": "VASP 6.6.1, with our DFT code for the band gap and the permittivities, and pydefect 0.10.1 for the correction", "known_error": "Only two deep acceptors' levels were checked, which were 0.06 and 0.13 eV deeper than measured."}, "notes": ["Charges from +1 to −1 were calculated, in a supercell of 54 atoms whose images lie 9.7 Å apart. There, at one mean-value k-point, away from Γ, VASP relaxed eleven defect structures with PBEsol, and then, with r²SCAN+rVV10, the best at each charge that the defect held. A relaxation stops, often at its first step in the second functional, once it is predicted to gain under 4 meV more in the first or 8 meV in the second, and that gain is counted. One that runs out of steps may have up to 50 meV left. The size correction (after Kumagai and Oba) uses a static permittivity of 6.0 to 14.1 by axis. Of two sites it is on the one that is lowest at a charge of +1, by 0.57 eV in PBEsol. Its other charges were started only there, and on another site its levels may differ.", "Where Nb has a partly filled d or f shell, its levels are less sure, since its structures and spins come from semilocal functionals, and a hybrid too can misplace such a shell.", "Each charge's spin was chosen at a k-point that splits degenerate levels, and in PBEsol unless another came close there, so a higher one may be the true one. Only the nearest neighbours are listed, so longer bonds may be left out.", "The remaining notes are on the crystal's structure and ground state.", "With spin–orbit coupling a gap in r²SCAN+rVV10 is usually too narrow, so it needn't be nearer the real one than the gap without."], "caution": "Some of these results are doubtful; see the notes after them.", "structure": {"cell": {"a": 3.232, "c": 12.826}, "sites": [["W", "1a", 0, 0, 0], ["W", "1d", "1/3", "2/3", 0.5], ["Se", "2g", 0, 0, 0.3682], ["S", "2h", "1/3", "2/3", 0.1203]], "relaxed_in": "r²SCAN+rVV10", "starting_structure": "a calculated one from the Alexandria database"}, "values": {"host_band_gap_eV": 1.18, "stable_charges": [0, -1], "transition_levels": [{"charges": "0/-1", "above_valence_band_eV": null, "below_conduction_band_eV": null}]}, "ground_state": {"method": "r²SCAN+rVV10", "program": "our DFT code", "energy_above_hull_meV_per_atom": 13, "magnetic_order": "none"}, "notes_on_the_results": {"notes": ["VASP then ran HSE06 on three of the defect's structures and on the perfect cell, with the atoms held. Those are the states that were stable in r²SCAN or might become so, with any other spin that lay lowest in PBEsol but that neither of the two could hold, and the hybrid hasn't tested any other charge. The valence-band top is the perfect cell's highest level, moved by r²SCAN's step from its k-point to the true top, and the gap of 1.2 eV is HSE06's by our DFT code. These values leave out spin–orbit coupling, which narrows the ground state's gap by 0.11 eV.", "A carrier is widely spread in the hybrid. In so small a cell its exchange with itself and the size correction then make its level too deep, so that isn't settled. In our tests such acceptors came out 0.15 to 0.35 eV deeper than measured.", "As the Fermi level rises through the gap, the defect's charge goes from 0 to −1. (0/−1) isn't settled, and came out 0.21 eV above the valence-band top and 0.97 eV below the conduction-band bottom. No positive state was found to be stable in the gap (though the crossing (+1/0) lies only 0.08 eV inside the valence band).", "Counting from the valence-band top, the study from r²SCAN+rVV10's energies, in the same gap, has (0/−1) shallow, about 0.09 eV from the valence-band top by a hydrogen-like model.", "At a charge of 0, with one unpaired electron, it has 6 S at 2.46 Å, where W had 6 S at 2.42 Å. At a charge of −1, it has 6 S at 2.47 Å, where W had 6 S at 2.42 Å.", "At a charge of 0 a carrier has a wide orbital, which in so small a cell gains up to 0.13 eV too much by exchange with itself, so it may be bound that much less.", "The remaining notes are on the crystal's structure and ground state.", "The crystal's relaxation began in space group P3m1 with 6 atoms in the primitive cell, and ended within 0.03 Å of the higher symmetry of space group P-6m2.", "At its size, the gap in r²SCAN+rVV10 is typically 20 to 40% too narrow, by our tests, and can be under half the real one."]}, "run_times": {"this_property": ["Our DFT code, r²SCAN single point, 2 runs (6 atoms): 5 s (98 k-points) and 6 s (432 k-points) on 4 vCPUs (AMD EPYC).", "Our DFT code, r²SCAN single point with band energies, 3 runs (6 atoms): from 6 s (243 k-points, bands at 4 k-points) to 14 s (300 k-points, bands at 124 k-points) on 4 vCPUs (AMD EPYC), summing to 28 s.", "Our DFT code, HSE06 single point with band energies (6 atoms, 243 k-points, bands at 1 k-point): 45 s on 16 vCPUs (AMD EPYC).", "Our DFT code, HSE06 single point (6 atoms, 243 k-points): 25 s on 16 vCPUs (AMD EPYC).", "Our DFT code, r²SCAN DFPT Γ-point phonons, permittivity and Born charges with their ground state (6 atoms, 300 k-points, further k-points of its own for the field's response): 20 s on 16 vCPUs (AMD EPYC).", "pydefect, finite-size charge corrections, 13 runs: 2 to 4 s each on 4 vCPUs (Intel Xeon), summing to 36 s.", "Its runs, timed or not, include those on the perfect crystal, and the semilocal search for the defect's structures."]}}